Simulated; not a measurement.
{"formula": "Hf2S", "space_group": "P-3m1", "property": "band gap", "method": {"name": "HSE06, without phonons or spin–orbit coupling", "program": "dft", "known_error": "In our tests HSE06 closed several narrow gaps, of up to 0.3 eV, and an optical one of 0.75 eV. A zero can also be false where the real crystal has a lower symmetry."}, "notes": ["The calculation keeps the crystal's symmetry, so it could miss a gap that needs orbitals or charges to order, or atoms to pair."], "caution": "The crystal's structure or ground state is in some doubt; see the notes after the results.", "values": {"band_gap_eV": 0.0}, "structure": {"cell": {"a": 3.429, "c": 5.688}, "sites": [["Hf", "2d", "1/3", "2/3", 0.294], ["S", "1a", 0, 0, 0]], "relaxed_in": "r²SCAN", "starting_structure": "a calculated one from the Alexandria database"}, "ground_state": {"method": "r²SCAN", "program": "dft", "energy_above_hull_meV_per_atom": 30, "band_gap_eV": 0.0, "band_gap_with_spin_orbit_eV": 0.0, "magnetic_order": "none"}, "notes_on_the_results": {"notes": ["The remaining notes are on the crystal's structure and ground state.", "The crystal lies 30 meV per atom above another structure of this formula, one from the Materials Project in space group P6_3/mmc."]}, "run_times": {"this_property": ["HSE06 single point with band energies (3 atoms, 288 k-points, bands at 5 k-points): 61 s on 16 vCPUs (AMD EPYC)."]}}